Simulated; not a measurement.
{"formula": "CaY2Au3In3", "space_group": "Amm2", "property": "Bader charges", "method": {"name": "r²SCAN, with Bader's analysis of the density", "program": "our DFT code", "known_error": "In our tests on over 100 crystals, our DFT code's and VASP's mean charges of an element differed by 0.01 e in the median, and by about 0.3 e at most, in perchlorates, where our DFT code's match a calculation with all the electrons."}, "notes": ["Sites are numbered by element in the order of the structure's list, and are given only where an element's atoms differ by 0.05 e or more.", "A Bader charge is not an oxidation state: in a salt it's usually smaller, and in an alloy it also counts how the atoms share the space.", "Our own script averages the atoms' charges, and gives any maximum of the density on a bond between two like atoms of a non-metal or metalloid to those atoms.", "Electrons between the atoms, as in an electride, count as an atom's unless the density has a maximum there.", "The values leave out spin–orbit coupling."], "structure": {"cell": {"a": 3.936, "b": 13.481, "c": 7.801}, "sites": [["Ca", "2a", 0, 0, 0], ["Y", "4d", 0, 0.2025, 0.3951], ["Au", "2a", 0, 0, 0.5913], ["Au", "4e", 0.5, 0.1697, 0.1001], ["In", "2b", 0.5, 0, 0.3321], ["In", "4e", 0.5, 0.129, 0.7297]], "relaxed_in": "r²SCAN", "starting_structure": "a calculated one from the Open Quantum Materials Database"}, "values": {"mean_charges_e": {"Ca": 1.39, "Y": 1.73, "Au": -1.6, "In": -0.02}, "charges_of_unlike_sites_e": {"Au1": -1.41, "Au2": -1.69}, "mean_basin_volumes_Å3": {"Ca": 13.7, "Y": 16.2, "Au": 29.6, "In": 24.0}}, "ground_state": {"method": "r²SCAN", "program": "our DFT code", "energy_above_hull_meV_per_atom": 7, "magnetic_order": "none"}, "run_times": {"this_property": ["Our DFT code, r²SCAN single point with Bader charges (9 atoms, 480 k-points): 52 s on 4 vCPUs (AMD EPYC)."]}}